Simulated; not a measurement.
{"formula": "HfZrAu6", "space_group": "C2/m", "property": "electric field gradients and quadrupole couplings", "method": {"name": "r²SCAN", "program": "dft", "known_error": "These runs use's own PAW data, which differ from the ground state's."}, "notes": ["The gradients are for atoms at rest. Vzz is the tensor's principal value of largest size. A coupling is the size of eQVzz/h, for the isotope's tabulated quadrupole moment Q (Stone, IAEA, INDC(NDS)-0833, 2021). A site's number counts its element's sites in the structure's order.", "Spin–orbit coupling is left out, which can move the gradients at and beside Hf and Au. In our tests it moved some heavy elements' by next to nothing, and Bi's in Bi₂Se₃ by over half."], "caution": "Some of these results are doubtful; see the notes after them.", "values": {"sites": {"Hf": {"Vzz_1e21_V_per_m2": 7.96, "asymmetry": 0.2, "isotope": "177Hf", "quadrupole_coupling_size_MHz": 649, "highest_NQR_line_MHz": 138}, "Zr": {"Vzz_1e21_V_per_m2": 4.05, "asymmetry": 0.18, "isotope": "91Zr", "quadrupole_coupling_size_MHz": 17.3, "highest_NQR_line_MHz": 5.14}, "Au1": {"Vzz_1e21_V_per_m2": -8.21, "asymmetry": 0.15, "Vzz_axis": "at 49° to its shortest bond (to Hf)", "isotope": "197Au", "quadrupole_coupling_size_MHz": 109, "highest_NQR_line_MHz": 54.5}, "Au2": {"Vzz_1e21_V_per_m2": -7.4, "asymmetry": 0.13, "Vzz_axis": "at 47° to its shortest bond (to Au)", "isotope": "197Au", "quadrupole_coupling_size_MHz": 97.9, "highest_NQR_line_MHz": 49.1}, "Au3": {"Vzz_1e21_V_per_m2": 3.66, "asymmetry": 0.03, "Vzz_axis": "at 47° to its shortest bond (to Au)", "isotope": "197Au", "quadrupole_coupling_size_MHz": 48.4, "highest_NQR_line_MHz": 24.2}}}, "structure": {"cell": {"a": 8.825, "b": 4.354, "c": 8.705, "beta": 119.55}, "sites": [["Hf", "2a", 0, 0, 0], ["Zr", "2c", 0, 0, 0.5], ["Au", "4i", 0.2495, 0, 0.3721], ["Au", "4i", 0.2505, 0, 0.8777], ["Au", "4i", 0.4976, 0, 0.7494]], "relaxed_in": "r²SCAN", "starting_structure": "a calculated one from the Alexandria database"}, "ground_state": {"method": "r²SCAN", "program": "dft", "energy_above_hull_meV_per_atom": 57, "magnetic_order": "none"}, "notes_on_the_results": {"notes": ["By Löwdin's projections in the DFT code, Au1's d orbitals hold 9.60 electrons, and dxy + dx²−y² − (dxz + dyz)/2 − dz² is +0.02, with z along the axis of Vzz; Au2's d orbitals hold 9.59 electrons, and dxy + dx²−y² − (dxz + dyz)/2 − dz² is +0.02, with z along the axis of Vzz; Au3's d orbitals hold 9.66 electrons, and dxy + dx²−y² − (dxz + dyz)/2 − dz² is −0.04, with z along the axis of Vzz. These counts move charge from anions to cations, so they compare only between sites with like neighbours, and to about 0.03 electron. A positive imbalance makes Vzz more positive, but uneven p orbitals, which aren't counted, often outweigh it.", "The gradient at Au1, Au2 and Au3 is less sure than the known error says. Those of linear gold(I) were 11 to 38% too small, and those of square-planar gold(III) up to 1.9 mm/s off, most of all where the measured one is near zero.", "At Hf and Zr, a coarser mesh of k-points may change the gradient by up to a quarter, or by 0.04 × 10²¹ V/m² where it is small."]}, "run_times": {"this_property": ["r²SCAN single point with electric field gradients (8 atoms, 2,688 k-points): 1.8 min on 16 vCPUs (Intel Xeon).", "r²SCAN single point with electric field gradients on a coarser k-mesh as a check (8 atoms, 1,536 k-points): 73 s on 16 vCPUs (Intel Xeon).", "r²SCAN single point (8 atoms, 576 k-points): 30 s on 16 vCPUs (Intel Xeon).", "Together these used 56 vCPU-minutes."]}}